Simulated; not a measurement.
{"series": "recombinative desorption, as the face changes (reaction: NH₂* + H* → NH₃(g); crystal: InN; cover of the other sites: H)", "what_changes": "the face", "about": "These values are gathered from the members' own records, and the series may have further members that aren't given here. A pair of members is compared in the methods that have both. The methods disagree on it if two put it in opposite orders, each by more than any stated margin, and it's otherwise too close to tell if one is within that margin. Signs are counted likewise. A percentage is null where the mean size is within the margin. Agreement between methods doesn't show that they're right.", "quantities": [{"quantity": "the barrier from the lowest earlier minimum on the surface to the saddle, in eV", "methods_and_checks": ["Plane-wave PAW DFT on slabs in the DFT code, with no zero-point terms. A learned potential proposed the structures, r²SCAN+rVV10 converged them, and any other method is a single point on those. This sort of step missed our check against measurements. Against 6 measured barriers to the desorption of H₂ from Si, Ge and diamond, and of HCl and HBr from Ge, with zero-point terms added and the lowest of our mechanisms for each, r²SCAN+rVV10 was off by 0.33 eV on average (15% of their mean size), and too high in 4. On the same structures the error was 0.34 eV (15%) in HSE06-D3(BJ), 0.43 eV (19%) in rev-vdW-DF2, 0.49 eV (21%) in RPBE. Of 8 differences over 0.3 eV between those cases, r²SCAN+rVV10 had the right sign in 8, and was off by 0.63 eV (39%) on average. Most of the references rest on desorption peaks with an assumed prefactor, and are uncertain by about 15%. The largest misses, on diamond, are each for one mechanism. RPBE has no dispersion term, so can put a state that dispersion binds, as it does a large adsorbed molecule, far too high. The methods' agreement is therefore also counted without it."], "members": [{"member": "(0001), at two neighbouring top atoms (In–NH₂ and In–H), with one top atom in four uncovered", "note": "Its own record lists a doubt. One of its states has partly filled levels, and so no true spin state.", "r²SCAN+rVV10": 1.32, "HSE06-D3(BJ)": 1.38, "rev-vdW-DF2": 1.13, "RPBE": 1.1}, {"member": "(0001)-2×2 with N adatoms, at an adatom and the nearest rest atom (N–H and In–NH₂)", "note": "Its own record lists a doubt.", "r²SCAN+rVV10": 1.92, "HSE06-D3(BJ)": 1.98, "rev-vdW-DF2": 1.69, "RPBE": 1.66}], "agreement": {"margin": 0.03, "all methods but RPBE": {"on_each_member's_sign": {"agree": 2, "disagree": 0}, "on_each_pair's_order": {"agree": 1, "disagree": 0}}, "all methods": {"on_each_member's_sign": {"agree": 2, "disagree": 0}, "on_each_pair's_order": {"agree": 1, "disagree": 0}}, "HSE06-D3(BJ) against r²SCAN+rVV10": {"on_each_member's_sign": {"agree": 2, "disagree": 0}, "on_each_pair's_order": {"agree": 1, "disagree": 0}, "mean_difference": 0.06, "mean_absolute_difference_as_percent_of_the_mean_size": 3.7, "mean_absolute_difference_in_changes_between_members_as_percent_of_their_mean_size": 0.0}, "rev-vdW-DF2 against r²SCAN+rVV10": {"on_each_member's_sign": {"agree": 2, "disagree": 0}, "on_each_pair's_order": {"agree": 1, "disagree": 0}, "mean_difference": -0.21, "mean_absolute_difference_as_percent_of_the_mean_size": 13.0, "mean_absolute_difference_in_changes_between_members_as_percent_of_their_mean_size": 6.7}, "RPBE against r²SCAN+rVV10": {"on_each_member's_sign": {"agree": 2, "disagree": 0}, "on_each_pair's_order": {"agree": 1, "disagree": 0}, "mean_difference": -0.24, "mean_absolute_difference_as_percent_of_the_mean_size": 14.8, "mean_absolute_difference_in_changes_between_members_as_percent_of_their_mean_size": 6.7}}}, {"quantity": "the largest rise on the whole way from the reactants to the products, any desorption included, in eV", "methods_and_checks": ["Plane-wave PAW DFT on slabs in the DFT code, with no zero-point terms. A learned potential proposed the structures, r²SCAN+rVV10 converged them, and any other method is a single point on those. This sort of step missed our check against measurements. Against 6 measured barriers to the desorption of H₂ from Si, Ge and diamond, and of HCl and HBr from Ge, with zero-point terms added and the lowest of our mechanisms for each, r²SCAN+rVV10 was off by 0.33 eV on average (15% of their mean size), and too high in 4. On the same structures the error was 0.34 eV (15%) in HSE06-D3(BJ), 0.43 eV (19%) in rev-vdW-DF2, 0.49 eV (21%) in RPBE. Of 8 differences over 0.3 eV between those cases, r²SCAN+rVV10 had the right sign in 8, and was off by 0.63 eV (39%) on average. Most of the references rest on desorption peaks with an assumed prefactor, and are uncertain by about 15%. The largest misses, on diamond, are each for one mechanism. RPBE has no dispersion term, so can put a state that dispersion binds, as it does a large adsorbed molecule, far too high. The methods' agreement is therefore also counted without it."], "members": [{"member": "(0001), at two neighbouring top atoms (In–NH₂ and In–H), with one top atom in four uncovered", "note": "Its own record lists a doubt. One of its states has partly filled levels, and so no true spin state.", "r²SCAN+rVV10": 1.47, "HSE06-D3(BJ)": 1.44, "rev-vdW-DF2": 1.25, "RPBE": 1.1}, {"member": "(0001)-2×2 with N adatoms, at an adatom and the nearest rest atom (N–H and In–NH₂)", "note": "Its own record lists a doubt.", "r²SCAN+rVV10": 2.8, "HSE06-D3(BJ)": 2.86, "rev-vdW-DF2": 2.42, "RPBE": 1.91}], "agreement": {"margin": 0.03, "all methods but RPBE": {"on_each_member's_sign": {"agree": 2, "disagree": 0}, "on_each_pair's_order": {"agree": 1, "disagree": 0}}, "all methods": {"on_each_member's_sign": {"agree": 2, "disagree": 0}, "on_each_pair's_order": {"agree": 1, "disagree": 0}}, "HSE06-D3(BJ) against r²SCAN+rVV10": {"on_each_member's_sign": {"agree": 2, "disagree": 0}, "on_each_pair's_order": {"agree": 1, "disagree": 0}, "mean_difference": 0.015, "mean_absolute_difference_as_percent_of_the_mean_size": 2.1, "mean_absolute_difference_in_changes_between_members_as_percent_of_their_mean_size": 6.8}, "rev-vdW-DF2 against r²SCAN+rVV10": {"on_each_member's_sign": {"agree": 2, "disagree": 0}, "on_each_pair's_order": {"agree": 1, "disagree": 0}, "mean_difference": -0.3, "mean_absolute_difference_as_percent_of_the_mean_size": 14.1, "mean_absolute_difference_in_changes_between_members_as_percent_of_their_mean_size": 12.0}, "RPBE against r²SCAN+rVV10": {"on_each_member's_sign": {"agree": 2, "disagree": 0}, "on_each_pair's_order": {"agree": 1, "disagree": 0}, "mean_difference": -0.63, "mean_absolute_difference_as_percent_of_the_mean_size": 29.5, "mean_absolute_difference_in_changes_between_members_as_percent_of_their_mean_size": 39.1}}}, {"quantity": "the reaction energy, in eV", "methods_and_checks": ["Plane-wave PAW DFT on slabs in the DFT code, with no zero-point terms. A learned potential proposed the structures, r²SCAN+rVV10 converged them, and any other method is a single point on those. This sort of step missed our check against measurements. Against 6 measured barriers to the desorption of H₂ from Si, Ge and diamond, and of HCl and HBr from Ge, with zero-point terms added and the lowest of our mechanisms for each, r²SCAN+rVV10 was off by 0.33 eV on average (15% of their mean size), and too high in 4. On the same structures the error was 0.34 eV (15%) in HSE06-D3(BJ), 0.43 eV (19%) in rev-vdW-DF2, 0.49 eV (21%) in RPBE. Of 8 differences over 0.3 eV between those cases, r²SCAN+rVV10 had the right sign in 8, and was off by 0.63 eV (39%) on average. Most of the references rest on desorption peaks with an assumed prefactor, and are uncertain by about 15%. The largest misses, on diamond, are each for one mechanism. RPBE has no dispersion term, so can put a state that dispersion binds, as it does a large adsorbed molecule, far too high. The methods' agreement is therefore also counted without it."], "members": [{"member": "(0001), at two neighbouring top atoms (In–NH₂ and In–H), with one top atom in four uncovered", "note": "Its own record lists a doubt. One of its states has partly filled levels, and so no true spin state.", "r²SCAN+rVV10": 1.32, "HSE06-D3(BJ)": 1.35, "rev-vdW-DF2": 0.92, "RPBE": 0.53}, {"member": "(0001)-2×2 with N adatoms, at an adatom and the nearest rest atom (N–H and In–NH₂)", "note": "Its own record lists a doubt.", "r²SCAN+rVV10": 2.8, "HSE06-D3(BJ)": 2.86, "rev-vdW-DF2": 2.42, "RPBE": 1.91}], "agreement": {"margin": 0.03, "all methods but RPBE": {"on_each_member's_sign": {"agree": 2, "disagree": 0}, "on_each_pair's_order": {"agree": 1, "disagree": 0}}, "all methods": {"on_each_member's_sign": {"agree": 2, "disagree": 0}, "on_each_pair's_order": {"agree": 1, "disagree": 0}}, "HSE06-D3(BJ) against r²SCAN+rVV10": {"on_each_member's_sign": {"agree": 2, "disagree": 0}, "on_each_pair's_order": {"agree": 1, "disagree": 0}, "mean_difference": 0.045, "mean_absolute_difference_as_percent_of_the_mean_size": 2.2, "mean_absolute_difference_in_changes_between_members_as_percent_of_their_mean_size": 2.0}, "rev-vdW-DF2 against r²SCAN+rVV10": {"on_each_member's_sign": {"agree": 2, "disagree": 0}, "on_each_pair's_order": {"agree": 1, "disagree": 0}, "mean_difference": -0.39, "mean_absolute_difference_as_percent_of_the_mean_size": 18.9, "mean_absolute_difference_in_changes_between_members_as_percent_of_their_mean_size": 1.4}, "RPBE against r²SCAN+rVV10": {"on_each_member's_sign": {"agree": 2, "disagree": 0}, "on_each_pair's_order": {"agree": 1, "disagree": 0}, "mean_difference": -0.84, "mean_absolute_difference_as_percent_of_the_mean_size": 40.8, "mean_absolute_difference_in_changes_between_members_as_percent_of_their_mean_size": 6.8}}}]}